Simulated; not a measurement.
{"formula": "HgGeSb2", "space_group": "I-42d", "property": "phonon-limited electrical resistivity", "method": {"name": "An attempt at harmonic phonons and their coupling to the electrons by linear response in r²SCAN, without spin–orbit coupling", "program": "dft", "known_error": "In our tests it gave 0.35 to 1.6 times the measured resistivities of 37 compounds, and typically 0.85 times."}, "notes": ["The run wasn't on the structure given, but on the one to which it relaxes again in r²SCAN without dispersion forces."], "caution": "The crystal's structure or ground state is in some doubt; see the notes after the results.", "values": {"resistivity_300K_microohm_cm": null}, "structure": {"cell": {"a": 6.351, "c": 12.296}, "sites": [["Hg", "4a", 0, 0, 0], ["Ge", "4b", 0, 0, 0.5], ["Sb", "8d", 0.2674, 0.25, 0.125]], "relaxed_in": "r²SCAN+rVV10", "starting_structure": "a calculated one from the Alexandria database"}, "ground_state": {"method": "r²SCAN+rVV10", "program": "dft", "energy_above_hull_meV_per_atom": 97, "magnetic_order": "none"}, "notes_on_the_results": {"notes": ["No value is given. On its mesh of k-points, and without spin–orbit coupling, r²SCAN gives it a gap of about 0.2 eV, so the linear response wasn't started. The crystal may be a semiconductor, or a semimetal whose small pockets that mesh misses.", "The remaining notes are on the crystal's structure and ground state.", "The ground state's bands, in r²SCAN+rVV10, touch or overlap only slightly, and that functional can close a real gap."]}, "run_times": {"this_property": ["r²SCAN single point, 3 runs (8 atoms): from 7 s (36 k-points) to 15 s (147 k-points) on 4 vCPUs (Intel Xeon), summing to 36 s.", "r²SCAN relaxation (8 atoms, 75 k-points, 5 steps): 14 s on 4 vCPUs (Intel Xeon).", "Together these used 3.3 vCPU-minutes."]}}